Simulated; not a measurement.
{"formula": "SrPd2Zn2", "space_group": "I4/mmm", "property": "optical response and colour of a metal", "method": {"name": "r²SCAN", "program": "dft", "known_error": "In our tests on 21 metals, its reflectance near 633 nm missed the measured one by 4 percentage points in the median, but by 19 to 28 in copper, TiN and AuAl₂, and in an earlier test by 38 in VN."}, "notes": ["The spectrum is that of independent particles, without local fields or spin–orbit coupling. The free electrons' damping isn't calculated, but taken as 0.1 eV. The transitions between bands are smeared by 0.1 eV, and their lifetimes, which would smooth peaks and dips, are left out.", "A reflectance is a flat surface's at normal incidence, and the colour is that of its mirror reflection in daylight. They and ε are means over polarisations. The film is free-standing and has that mean ε, and the sunlight is AM1.5G. The sphere is far smaller than the wavelength, and a value for a range is a mean over photon energy.", "The lowest plasmon is taken as the first energy at which ε₁ rises through zero with an ε₂ under 2, or under 5 if that zero is sharp. The strongest peak of energy loss can lie far higher. Over 8 eV ε₁ often grazes zero, so the plasmon can be many eV wide, and another zero could have counted. Its energy hasn't been tested against measurement."], "structure": {"cell": {"a": 4.294, "c": 21.368}, "sites": [["Sr", "4e", 0, 0, 0.1303], ["Pd", "4d", 0, 0.5, 0.25], ["Pd", "4e", 0, 0, 0.434], ["Zn", "4c", 0, 0.5, 0], ["Zn", "4e", 0, 0, 0.3141]], "relaxed_in": "r²SCAN", "starting_structure": "a calculated one from the Alexandria database"}, "values": {"unscreened_plasma_energy_of_free_electrons_eV": 4.31, "least_unscreened_plasma_energy_over_polarisations_eV": 3.51, "polarisation_of_plasmon_and_onset": "across c", "lowest_plasmon_eV": 10.43, "interband_onset_eV": null, "reflectance_percent": {"450 nm": 53, "550 nm": 62, "633 nm": 68, "650 nm": 71}, "permittivity_at_633_nm": {"ε1": -10, "ε2": 9.7}, "interband_ε2": {"0.5 eV": 55, "0.75 eV": 58, "1 eV": 46, "1.25 eV": 36, "1.5 eV": 20, "2 eV": 9.4, "3 eV": 6.5, "5 eV": 4.0}, "plasmonic_quality_−ε1/ε2_at_633_nm": 1.0, "colour_CIELAB": {"L*": 83, "a*": -1, "b*": 8, "C*": 8}, "sunlight_absorbed_by_an_opaque_piece_percent": 32, "daylight_through_a_10_nm_film_percent": 38, "width_of_hyperbolic_range_eV": 0.0, "absorption_of_a_small_sphere_in_water_um2_per_um3": {"400 to 700 nm": 30, "700 to 1350 nm": 4.0}, "mean_interband_ε2_from_800_to_2500_nm": 43}, "ground_state": {"method": "r²SCAN", "program": "dft", "energy_above_hull_meV_per_atom": 16, "magnetic_order": "none"}, "notes_on_the_results": {"notes": ["The free electrons' plasma energy is 4.31 eV (4.7 across c and 3.5 along c). The plasmon is given for light polarised across c, where the crystal conducts best. That polarisation's ε₁ first rises through zero at 6.45 eV, but with an ε₂ of 2.2 that is too damped to count as a plasmon. With such a loss a zero counts only if its width is under a fifth of its energy, and this one's width is 3.50 eV. The lowest zero that is sharp, or has little loss, is the plasmon at 10.43 eV. By axis, the lowest plasmons are: none under 8 eV (a zero at 6.45 eV is too damped) across c and 6.76 eV (a zero at 0.46 eV is too damped) along c.", "For light polarised across c, the ε₂ of the transitions between bands is already over 1 at 0.3 eV, the lowest energy that is looked at, so no onset is given. A clear window, in which it stays under 1 just above the plasmon, is looked for only where the plasmon lies under 5 eV.", "At 633 nm, depending on the polarisation, it reflects 66% across c and 72% along c, a contrast of 6 points.", "The absorption of a small sphere of it in water has no strong, clear peak between 0.5 and 5 eV, but rises to 103 μm² per μm³ by 5 eV. The sphere's plasmon needs ε₁ near −3.5 and a small ε₂.", "From 0.47 eV to 0.85 eV, ε₁ is negative for one polarisation and positive for another, and that is the widest of several such stretches. But to count as hyperbolic it has to be larger in size than ε₂ in both, and no such range is 0.05 eV wide. Within that stretch it comes nearest at 0.64 eV, where ε is −35 + 54i across c and 23 + 72i along c."]}, "run_times": {"this_property": ["r²SCAN single point with independent-particle optics (10 atoms, 288 k-points, 158 bands, k·p interpolation between the k-points): 2.5 min on 4 vCPUs (AMD EPYC)."]}}